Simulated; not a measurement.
{"formula": "Zr2NiPdCu2Al2", "space_group": "P-4m2", "property": "Bader charges", "method": {"name": "r²SCAN, with Bader's analysis of the density", "program": "our DFT code", "known_error": "In our tests on over 100 crystals, our DFT code's and VASP's mean charges of an element differed by 0.01 e in the median, and by about 0.3 e at most, in perchlorates, where our DFT code's match a calculation with all the electrons."}, "notes": ["Sites are numbered by element in the order of the structure's list, and are given only where an element's atoms differ by 0.05 e or more.", "A Bader charge is not an oxidation state: in a salt it's usually smaller, and in an alloy it also counts how the atoms share the space.", "Our own script averages the atoms' charges, and gives any maximum of the density on a bond between two like atoms of a non-metal or metalloid to those atoms.", "Electrons between the atoms, as in an electride, count as an atom's unless the density has a maximum there."], "structure": {"cell": {"a": 4.39, "c": 6.283}, "sites": [["Zr", "2g", 0, 0.5, 0.237], ["Ni", "1a", 0, 0, 0], ["Pd", "1c", 0.5, 0.5, 0.5], ["Cu", "1b", 0.5, 0.5, 0], ["Cu", "1d", 0, 0, 0.5], ["Al", "2g", 0, 0.5, 0.754]], "relaxed_in": "r²SCAN", "starting_structure": "a calculated one from the Open Quantum Materials Database"}, "values": {"mean_charges_e": {"Zr": 1.54, "Ni": -1.4, "Pd": -1.8, "Cu": -0.91, "Al": 0.97}, "charges_of_unlike_sites_e": {"Cu1": -1.0, "Cu2": -0.83}, "mean_basin_volumes_Å3": {"Zr": 13.4, "Ni": 17.8, "Pd": 22.3, "Cu": 16.3, "Al": 10.8}}, "ground_state": {"method": "r²SCAN", "program": "our DFT code", "energy_above_hull_meV_per_atom": 20, "magnetic_order": "none"}, "repeats": [{"of": "Bader's analysis", "report": ["The program critic2 divided VASP's r²SCAN density of our DFT code's structure among the atoms by Bader's method.", "Bader charges, in e, as each element's mean: Zr +1.53, Ni −1.41, Pd −1.82, Cu −0.89 and Al +0.98.", "Where an element's atoms differ, their charges by site are: Cu1 −0.98 and Cu2 −0.80."]}], "run_times": {"this_property": ["Our DFT code, r²SCAN single point with Bader charges (8 atoms, 720 k-points): 40 s on 4 vCPUs (AMD EPYC)."]}}